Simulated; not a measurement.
{"formula": "RhSbS3", "space_group": "Pnma", "property": "point defect", "of": {"defect": "interstitial S"}, "method": {"name": "r²SCAN supercell at one k-point, searched from several starting structures in PBEsol, corrected for its size, and set against HSE06's band edges", "program": "VASP 6.6.1, with our DFT code for the band edges and the permittivity, and pydefect 0.10.1 for the correction"}, "notes": ["Charges from 0 to −2 were calculated, in a supercell of 60 atoms whose images lie 9.5 Å apart. There, at one mean-value k-point, away from Γ, VASP relaxed nine defect structures with PBEsol, and then, with r²SCAN, the best at each charge that the defect held. A relaxation stops, often at its first step in the second functional, once it is predicted to gain under 4 meV more in the first or 8 meV in the second, and that gain is counted. One that runs out of steps may have up to 50 meV left. The size correction (after Kumagai and Oba) uses a static permittivity of 17 to 46 by axis."], "caution": "Some of these results are doubtful; see the notes after them.", "structure": {"cell": {"a": 8.754, "b": 3.666, "c": 12.498}, "sites": [["Rh", "4c", 0.1637, 0.25, 0.048], ["Sb", "4c", 0.0108, 0.25, 0.6697], ["S", "4c", 0.1745, 0.25, 0.4948], ["S", "4c", 0.2989, 0.25, 0.2109], ["S", "4c", 0.4952, 0.25, 0.6014]], "relaxed_in": "r²SCAN", "starting_structure": "a calculated one from the Alexandria database"}, "values": {"host_band_gap_eV": 1.24, "stable_charges": [0, -2], "further_charges_may_be_stable": true, "transition_levels": [{"charges": "0/-2", "above_valence_band_eV": 1.23, "below_conduction_band_eV": 0.02}], "formation_energy_with_fermi_level_at_valence_band_top_eV": {"0": 1.78, "-2": 4.24}, "formation_energy_with_fermi_level_in_mid_gap_eV": 1.78, "growth_for_these_energies": {"favours_the_defect": "most", "chemical_potentials_from_elements_at_0_K_eV": {"S": -0.23}, "in_equilibrium_with": ["the phases into which the crystal would decompose, in its place", "solid RhSbS₄ from Alexandria", "solid RhSbS from the Materials Project"]}}, "ground_state": {"method": "r²SCAN", "program": "our DFT code", "energy_above_hull_meV_per_atom": 12, "magnetic_order": "none"}, "notes_on_the_results": {"notes": ["Aligned by the mean electrostatic potential, HSE06's valence-band top lies 0.34 eV below r²SCAN's, and its conduction-band bottom 0.14 eV above r²SCAN's, whose gap is 0.76 eV with the supercell's settings. These values leave out spin–orbit coupling, which hardly changes the ground state's gap. Unless it is said below, a deep level stays put while those edges move, so its depth changes by that edge's shift.", "The level (0/−2) is where those two charges cross, but the charge −1 may be stable between them, since not every starting structure settled in the search for a distortion that traps its hole. The charge of 0 may not be stable at all, since the state at a charge of −1 may lie lower.", "At a charge of −2, it has 1 S at 2.04 Å. At a charge of 0, it has 1 S at 1.98 Å and 1 Rh at 2.24 Å, and one S atom has moved 0.8 Å away from it.", "These energies put the crystal 12 meV per atom above its competing phases of other formulas, which is within the functional's error, so it is taken as level with them, which narrows the chemical potentials' range or fixes them. From its element at 0 K, whatever else that would form, it costs 0.23 eV less.", "No run was made at a positive charge, since the search stops where PBEsol shows no level of the defect's own for more holes, so such a state isn't ruled out. Not every starting structure settled in the search for a distortion that traps a hole at a charge of −2, so a lower state at a charge of −1 may have been missed.", "These further numbers aren't settled. With a calculated band mass of 0.66 free-electron masses, a hydrogen-like model would bind the hole at a charge of −1 by roughly 0.05 eV.", "The level (0/−2) lies inside r²SCAN's own conduction band, and would leave the gap if it moved with that edge to HSE06's. The level (0/−2) lies so near the conduction-band bottom that the charge −2 may not be stable. Only its likeliest places were calculated, so a lower one may have been missed. Only the nearest neighbours are listed, so longer bonds may be left out.", "The remaining notes are on the crystal's structure and ground state.", "Without spin–orbit coupling, a narrow gap in r²SCAN of a compound of Sb, Te, Hg or Tl can be too wide as well as too narrow."], "on_the_method": {"known_error": "This sort of defect wasn't checked systematically, but donors' levels deeper than 0.1 eV were 0.4 eV from measured ones on average, and anion vacancies' 0.6 eV; formation energies were 0.5 eV off for Schottky and Frenkel pairs, nearly all in halides, and a like calculation of neutral oxygen vacancies was 0.8 eV off."}}, "run_times": {"this_property": ["Our DFT code, r²SCAN single point (20 atoms, 30 k-points): 11 s on 4 vCPUs (Intel Xeon).", "Our DFT code, HSE06 single point with band energies (20 atoms, 48 k-points, bands at 6 k-points): 90 s on 32 vCPUs (AMD EPYC).", "Our DFT code, HSE06 single point (20 atoms, 48 k-points): 70 s on 32 vCPUs (AMD EPYC).", "Our DFT code, r²SCAN single point with band energies (20 atoms, 48 k-points, bands at 4 k-points): 37 s on 4 vCPUs (Intel Xeon).", "Our DFT code, r²SCAN DFPT Γ-point phonons, permittivity and Born charges with their ground state (20 atoms, 60 k-points, further k-points of its own for the field's response): 1.9 min on 16 vCPUs (AMD EPYC).", "pydefect, finite-size charge corrections, 5 runs: 2 s each on 4 vCPUs, summing to 10 s.", "Its runs, timed or not, include those on the perfect crystal, and any on an element, but not those behind its hull of competing phases."]}}